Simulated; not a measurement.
{"formula": "Ba8Pd2PtIn", "space_group": "P2/m", "property": "relaxed structure and formation energy", "method": {"name": "r²SCAN", "program": "our DFT code", "known_error": "On alloys and other crystals with few anions or none in our tests, it missed measured formation enthalpies by 0.05 eV per atom and volumes by 1.5% on average. Its competing phases and elements may have used any of our builds. Put on one zero, their energies agreed within 0.13 meV per atom in nine of ten, but about one magnetic run in fifty ended in another state."}, "notes": ["The values with spin–orbit coupling rest on a further run, with no atom moved. All the others leave it out. In our tests on six compounds, our DFT code and VASP differed by 0.01 eV per atom on average in the coupling's effect on the formation energy.", "The hull is built from a list of measured and predicted phases of these elements, in the same method. Most of those were relaxed by a learned potential and then loosely by DFT, which in a few left the potential's cell as it was.", "In our tests the cohesive energies of 22 transition metals missed by 0.4 eV per atom on average, and a compound carries its elements' errors in proportion.", "The states at the Fermi level are averaged over about 0.1 eV.", "A label such as Ba1 counts that element's sites, in the structure's order.", "The formation energy is relative to bcc Ba, fcc Pd (ferromagnetic in r²SCAN, unlike the real metal; the moments lower that metal by about 10 meV per Pd atom), fcc Pt and tetragonal In.", "Our list of phases has no other structure of this formula, so none was compared."], "structure": {"cell": {"a": 7.646, "b": 9.844, "c": 7.69, "beta": 91.43}, "sites": [["Ba", "2m", 0.2116, 0, 0.8061], ["Ba", "2n", 0.1952, 0.5, 0.8265], ["Ba", "4o", 0.2872, 0.2253, 0.307], ["Pd", "2i", 0, 0.2438, 0], ["Pt", "1g", 0.5, 0, 0.5], ["In", "1h", 0.5, 0.5, 0.5]], "relaxed_in": "r²SCAN", "before_relaxation": {"source": "a calculated one from the Alexandria database", "space_group": "P2/m", "cell": {"a": 7.626, "b": 9.878, "c": 7.766, "beta": 91.01}, "sites": [["Ba", "2m", 0.2276, 0, 0.8218], ["Ba", "2n", 0.2121, 0.5, 0.8424], ["Ba", "4o", 0.27, 0.2262, 0.3236], ["Pd", "2i", 0, 0.2448, 0], ["Pt", "1g", 0.5, 0, 0.5], ["In", "1h", 0.5, 0.5, 0.5]]}}, "values": {"formation_energy_eV_per_atom": -0.453, "energy_above_hull_meV_per_atom": 69, "cohesive_energy_eV_per_atom": 3.17, "band_gap_eV": 0.0, "states_at_fermi_level_per_eV_per_atom": 0.57, "unenhanced_sommerfeld_coefficient_mJ_per_K2_per_mol_of_atoms": 1.35, "density_g_per_cm3": 4.65, "volume_Å3_per_atom": 48.22, "magnetic_order": "none", "formation_energy_with_spin_orbit_eV_per_atom": -0.44, "band_gap_with_spin_orbit_eV": 0.0, "states_at_fermi_level_with_spin_orbit_per_eV_per_atom": 0.59, "dimensions_of_bonding": 3, "is_polar": false, "nearest_neighbours_Å": {"Ba–Pt": 3.11, "Ba–Pd": 3.19, "Ba–In": 3.47}, "neighbours": {"Ba1": "1 Pt at 3.27 Å and 2 Pd at 3.27 Å", "Ba2": "2 Pd at 3.24 Å and 1 In at 3.47 Å", "Ba3": "1 Pt at 3.11 Å, 1 Pd at 3.19 Å and 1 In at 3.47 Å", "Pd": "6 Ba (2 at 3.19, 2 at 3.24 and 2 at 3.27 Å) [octahedron, angles 78 to 98°]", "Pt": "6 Ba (4 at 3.11 and 2 at 3.27 Å) [octahedron]", "In": "6 Ba at 3.47 Å [octahedron, angles 78 to 102°]"}, "lowest_mixture_of_other_formulas": [{"formula": "Ba5Pd2In", "space_group": "I4/mcm", "share_of_atoms": 0.667, "formation_energy_eV_per_atom": -0.494, "structure_is_from": "Alexandria"}, {"formula": "Ba3Pt", "space_group": "R-3", "share_of_atoms": 0.333, "formation_energy_eV_per_atom": -0.579, "structure_is_from": "our own calculations"}], "energy_above_that_mixture_meV_per_atom": 69}, "notes_on_the_results": {"notes": ["DFT reaches this structure both by itself and after a learned potential has taken the relaxation's first steps. No distortion of lower symmetry was looked for, except any that an order of spins or orbitals brings, so the crystal may be unstable against one.", "The relaxation ended with a net 0.14 μB in its cell of 12 atoms, which counts as only a trace, so the final run had no spin."]}, "run_times": {"relaxation_and_ground_state": ["The learned potential PET-MAD, first guess at the structure, which DFT may not use (12 atoms): 16 s on 4 vCPUs (AMD EPYC).", "Our DFT code, r²SCAN single point, 3 runs (12 atoms): from 18 s (60 k-points, light settings) to 64 s (3×3×3 k-mesh, spin-polarised) on 4 vCPUs (AMD EPYC), summing to 2.3 min.", "Our DFT code, r²SCAN single point (12 atoms, 60 k-points, spin-polarised, light settings): 19 s on 16 vCPUs (AMD EPYC).", "Our DFT code, r²SCAN relaxation, 6 runs (12 atoms): from 19 s (150 k-points, 2 steps) to 3.5 min (72 k-points, spin-polarised, 8 steps) on 16 vCPUs (AMD EPYC), summing to 10 min.", "Our DFT code, r²SCAN single point with band energies (12 atoms, 90 k-points, bands at 138 k-points): 20 s on 16 vCPUs (AMD EPYC).", "Our DFT code, r²SCAN single point with density of states (12 atoms, 32 k-points, 256-point k-mesh for the density of states): 20 s on 16 vCPUs (AMD EPYC).", "Our DFT code, r²SCAN+SOC single point with density of states (12 atoms, 32 k-points, 256-point k-mesh for the density of states): 74 s on 16 vCPUs (AMD EPYC).", "Together these used 3.5 vCPU-hours."]}}